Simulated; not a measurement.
{"series": "Guests making the same hops into vacancies of amorphous MoN, in which only the guest changes", "guest": "Al", "host": "amorphous MoN", "what": "One Al atom on a site of Mo, hopping into a vacancy of that site's element beside it. A real glass needn't diffuse by vacancies, which can close up, above all when it's warm.", "method": "Plane-wave PAW DFT in our DFT code, in neutral cells at the host's own lattice, with a Gaussian smearing of 0.1 eV and no vibrational terms. r²SCAN relaxed the atoms to about 0.025 eV/Å, and ran climbing-image elastic bands to 0.06, at the one k-point (¼, ¼, ¼) and without the program's default test that a top has only one unstable direction. Its energies are single points with a search for lower electronic states, on a shifted 2×2×2 mesh, with a smooth cutoff centred on 510 eV, and are extrapolated to no smearing. PBEsol and RPBE have the same structures, scaled to the host's volume in that functional, with no relaxation or search of their own, so a very low barrier can come out negative. They start from r²SCAN's state, or for a foreign guest from V to Ni afresh, with a moment on it.", "search": "The learned potential PET-MAD-S 1.6 tried 24 random vacancies, each with up to three of its nearest like atoms. 24 stayed open at both ends of a hop with a barrier, and each took its easiest such hop. r²SCAN ran 12 of them for the host's own atom, and these are among those that it confirmed. So they aren't a fair sample of all its sites, and probably favour that atom over a guest. A guest starts from that atom's band. The potential also relaxed three bowed paths for it, and r²SCAN ran the lowest that went another way, if that was about as low. Other neighbours' hops, and the vacancy's way back round the guest, weren't tried.", "definitions": "The substitution energy is that of exchanging a host atom for the guest, with both elements as reservoirs. It and the binding count from any lower state to which the host relaxed once its atom was put back (host_settled_by_eV). A vacancy's formation energy is against its own element too. The binding is positive where the guest makes the vacancy cheaper to form. The barrier is the path's top over its start. The activation over the host's own atom is the guest's barrier, less that atom's on the same hop and less the binding. An element's reference is its crystal, relaxed in each functional: face-centred cubic Al; body-centred cubic Mo. A rate is (kT/h) exp(−barrier/kT), with that prefactor assumed, for a guest that is already at the start. It ignores the hop back, and so is no rate of diffusion. Neighbours lie within 0.45 Å of the sum of the two covalent radii. Charges and volumes are Bader's, and are null where the program warned of unstable basins at or beside the guest, and for Be, whose charges proved erratic. Moments are Hirshfeld's, and in a host that is otherwise no magnet a small one on the cell alone may be an artefact. atoms_near lists those within 3.6 Å of the guest, by their x, y and z from it in Å. band is at the one k-point, and gives each image's distance of the guest from its start in Å, and its energy in eV. Of the other bands, an unfinished one was usually stopped as too high, so its top is no saddle, and one to no well ends under 0.05 eV below its top. band's_warnings are the program's own codes. estimated_change_at_a_relaxed_volume_eV comes from the pressures and the bulk modulus, and isn't included in any value.", "lab_check": "This sort of host hasn't been checked. In metallic glasses, changes between guests in the main method's mean activation over the host's own atom missed those in measured activation energies of diffusion by 105% of their size.", "known_errors": "Sites differ, and one guest's barriers in one host scatter by a median 60% of their mean. A missed path leaves a barrier too high. Twice as many bowed paths from another seed moved 48 barriers by a mean of 0.000 eV (0.0% of their mean size). Going from the one k-point to the mesh moved 1309 barriers of voids and vacancies by a mean of 0.05 eV (5% of their mean size), and a 3×3×3 mesh then moved 16 voids' barriers by a mean of 0.02 eV (1% of their mean size). VASP's r²SCAN, on the same structures, differed from 23 barriers by a mean of 0.005 eV (0.5% of their mean size). The test of a top's order left 13 voids' barriers unchanged, 12 of them in metallic glasses. Three more, in trial cells of nitrides, gave no comparison, as the repeat found a lower start. No larger cell was tried.", "the_host": {"cells": "3 periodic cells with no surface, chosen from four or five for a low energy and no strong Bragg peak, though so small a cell can be partly ordered or demixed. Learned potentials quenched them from the melt (NEP89, under 1 GPa, at about 400 K/ps; PET-MAD-S 1.6 at about 200 K/ps), with springs to keep hot anions from pairing. The learned PET-MAD-S 1.6 annealed each briefly and kept whichever of 430 or more local disturbances, swaps of unlike atoms among them, lowered it, and r²SCAN relaxed it to about zero stress. Such a glass can still settle further, and a deposited film can be more porous, less pure or crystalline.", "atoms_in_a_cell": {"Mo": 56, "N": 56}, "in_r²SCAN_without_spin": {"density_g_cm3": 7.95, "one_cell's_rough_bulk_modulus_GPa": 240, "states_at_the_Fermi_level_per_eV_and_atom": 0.39, "mean_Bader_charges_e": {"Mo": 1.4, "N": -1.4}}}, "over_the_hops": {"on_Mo_sites": {"substitution_energy_eV": {"count": 4, "mean": {"r²SCAN": -0.47, "PBEsol": -0.05, "RPBE": -0.25}, "r²SCAN's_range": [-0.79, -0.02], "r²SCAN's_standard_error": 0.17, "methods'_agreement_beyond_0.05_eV": {"on_each_member's_sign": {"agree": 2, "disagree": 1, "too_close_to_tell": 1}, "on_each_pair's_order": {"agree": 5, "disagree": 0, "too_close_to_tell": 1}}}, "binding_to_the_vacancy_eV": {"count": 2, "mean": {"r²SCAN": 0.4, "PBEsol": 0.52, "RPBE": 0.45}, "r²SCAN's_range": [0.09, 0.72], "r²SCAN's_standard_error": 0.32, "methods'_agreement_beyond_0.05_eV": {"on_each_member's_sign": {"agree": 2, "disagree": 0}, "on_each_pair's_order": {"agree": 1, "disagree": 0}}}, "barrier_eV": {"count": 4, "mean": {"r²SCAN": 0.79, "PBEsol": 0.75, "RPBE": 0.77}, "r²SCAN's_range": [0.38, 1.12], "r²SCAN's_standard_error": 0.16, "methods'_agreement_beyond_0.05_eV": {"on_each_member's_sign": {"agree": 4, "disagree": 0}, "on_each_pair's_order": {"agree": 6, "disagree": 0}}}, "activation_over_the_host's_own_atom_eV": {"count": 2, "mean": {"r²SCAN": -1.01, "PBEsol": -1.15, "RPBE": -1.07}, "r²SCAN's_range": [-1.15, -0.88], "r²SCAN's_standard_error": 0.13, "methods'_agreement_beyond_0.05_eV": {"on_each_member's_sign": {"agree": 2, "disagree": 0}, "on_each_pair's_order": {"agree": 1, "disagree": 0}}}}}, "hops": [{"hop": 1, "cell": 1, "between_sites_of": "Mo", "no_binding": "Beside the vacancy the guest led to an arrangement that is lower for the host's own atom too, and that gain would count as binding.", "end_over_start_eV": {"r²SCAN": -0.66, "PBEsol": -0.5, "RPBE": -0.57}, "substitution_energy_eV": {"r²SCAN": -0.02, "PBEsol": 0.23, "RPBE": 0.09}, "barrier_of_the_host's_own_atom_eV": {"r²SCAN": 0.97, "PBEsol": 1.08, "RPBE": 1.12}, "vacancy's_formation_energy_with_no_guest_eV": {"PBEsol": 2.92, "RPBE": 2.32}, "log10_of_the_hop's_rate_per_s": {"100 °C": {"r²SCAN": -2.3, "PBEsol": -0.9, "RPBE": -3.3, "spread": 2.4}, "400 °C": {"r²SCAN": 4.7, "PBEsol": 5.5, "RPBE": 4.2, "spread": 1.3}}, "in_r²SCAN": {"with_no_vacancy": {"distance_from_the_site_Å": 0.2, "neighbours": {"Mo": {"count": 9, "shortest_Å": 2.71, "mean_Å": 2.91}, "N": {"count": 4, "shortest_Å": 1.9, "mean_Å": 1.98}}, "charge_e": 2.4, "volume_Å³": 3.9, "moment_μB": 0.0}, "at_the_start": {"neighbours": {"Mo": {"count": 8, "shortest_Å": 2.74, "mean_Å": 2.93}, "N": {"count": 4, "shortest_Å": 1.92, "mean_Å": 1.98}}, "charge_e": 2.32, "volume_Å³": 4.6, "moment_μB": 0.0}, "at_the_top": {"neighbours": {"Mo": {"count": 5, "shortest_Å": 2.67, "mean_Å": 2.87}, "N": {"count": 3, "shortest_Å": 1.91, "mean_Å": 1.95}}, "charge_e": 2.39, "volume_Å³": 4.5, "moment_μB": 0.0}, "moving_most_across_the_top": "the guest", "at_the_end": {"neighbours": {"Mo": {"count": 8, "shortest_Å": 2.81, "mean_Å": 2.98}, "N": {"count": 3, "shortest_Å": 1.9, "mean_Å": 1.9}}, "charge_e": 2.28, "volume_Å³": 4.9, "moment_μB": 0.0}, "jump_Å": 2.99, "neighbours_left_behind": 9, "other_atoms_that_moved_over_1_Å": ["Mo 1.1"], "band": [[0.0, 0.0], [0.1, 0.23], [0.1, 0.47], [0.2, 0.48], [0.2, 0.45], [0.1, 0.56], [0.7, 1.12], [1.9, 0.41], [2.5, -0.52], [2.6, -0.75], [3.0, -0.79]], "moved_with_spin": false, "rise_in_the_cell's_pressure_from_start_to_top_GPa": -1.19, "estimated_change_at_a_relaxed_volume_eV": {"barrier": -0.06}}}, {"hop": 2, "cell": 1, "between_sites_of": "Mo", "barrier_eV": {"r²SCAN": 0.38, "PBEsol": 0.44, "RPBE": 0.34}, "end_over_start_eV": {"r²SCAN": -0.51, "PBEsol": -0.42, "RPBE": -0.47}, "substitution_energy_eV": {"r²SCAN": -0.79, "PBEsol": -0.46, "RPBE": -0.57}, "binding_to_the_vacancy_eV": {"r²SCAN": 0.09, "PBEsol": 0.12, "RPBE": 0.09}, "activation_over_the_host's_own_atom_eV": {"r²SCAN": -0.88, "PBEsol": -0.77, "RPBE": -0.91}, "barrier_of_the_host's_own_atom_eV": {"r²SCAN": 1.17, "PBEsol": 1.1, "RPBE": 1.17}, "vacancy's_formation_energy_with_no_guest_eV": {"r²SCAN": 1.93, "PBEsol": 2.22, "RPBE": 1.52}, "log10_of_the_hop's_rate_per_s": {"100 °C": {"r²SCAN": 7.7, "PBEsol": 6.9, "RPBE": 8.2, "spread": 1.3}, "400 °C": {"r²SCAN": 10.3, "PBEsol": 9.8, "RPBE": 10.6, "spread": 0.8}}, "in_r²SCAN": {"with_no_vacancy": {"distance_from_the_site_Å": 0.2, "neighbours": {"Mo": {"count": 6, "shortest_Å": 2.82, "mean_Å": 2.91}, "N": {"count": 5, "shortest_Å": 1.88, "mean_Å": 1.99}}, "charge_e": 2.53, "volume_Å³": 3.4, "moment_μB": 0.0}, "at_the_start": {"neighbours": {"Mo": {"count": 5, "shortest_Å": 2.86, "mean_Å": 2.97}, "N": {"count": 6, "shortest_Å": 1.9, "mean_Å": 2.08}}, "charge_e": 2.52, "volume_Å³": 3.7, "moment_μB": 0.0}, "at_the_top": {"neighbours": {"Mo": {"count": 5, "shortest_Å": 2.82, "mean_Å": 3.04}, "N": {"count": 3, "shortest_Å": 1.83, "mean_Å": 1.86}}, "charge_e": 2.48, "volume_Å³": 4.5, "moment_μB": 0.0}, "moving_most_across_the_top": "the guest", "at_the_end": {"neighbours": {"Mo": {"count": 4, "shortest_Å": 2.93, "mean_Å": 3.06}, "N": {"count": 4, "shortest_Å": 1.89, "mean_Å": 1.91}}, "charge_e": 2.49, "volume_Å³": 4.1, "moment_μB": 0.0}, "jump_Å": 2.34, "neighbours_left_behind": 9, "other_atoms_that_moved_over_1_Å": [], "band": [[0.0, 0.0], [0.2, 0.08], [0.5, 0.28], [0.8, 0.38], [1.2, -0.06], [1.5, -0.36], [1.6, -0.34], [1.7, -0.32], [2.0, -0.31], [2.3, -0.4], [2.3, -0.46]], "moved_with_spin": false, "rise_in_the_cell's_pressure_from_start_to_top_GPa": 0.53, "estimated_change_at_a_relaxed_volume_eV": {"barrier": 0.02}}}, {"hop": 3, "cell": 2, "between_sites_of": "Mo", "no_binding": "Beside the vacancy the guest led to an arrangement that is lower for the host's own atom too, and that gain would count as binding.", "doubts": ["Some of these results are doubtful; see the notes after them."], "barrier_eV": {"PBEsol": 0.91, "RPBE": 0.89}, "substitution_energy_eV": {"r²SCAN": -0.67, "PBEsol": -0.19, "RPBE": -0.49}, "barrier_of_the_host's_own_atom_eV": {"r²SCAN": 1.79, "PBEsol": 1.87, "RPBE": 1.65}, "vacancy's_formation_energy_with_no_guest_eV": {"r²SCAN": 1.06, "PBEsol": 1.34, "RPBE": 0.83}, "log10_of_the_hop's_rate_per_s": {"100 °C": {"r²SCAN": 0.3, "PBEsol": 0.6, "RPBE": 0.9, "spread": 0.6}, "400 °C": {"r²SCAN": 6.2, "PBEsol": 6.3, "RPBE": 6.5, "spread": 0.3}}, "host_settled_by_eV": {"r²SCAN": 0.27}, "in_r²SCAN": {"with_no_vacancy": {"distance_from_the_site_Å": 0.4, "neighbours": {"Mo": {"count": 7, "shortest_Å": 2.73, "mean_Å": 2.96}, "N": {"count": 3, "shortest_Å": 1.89, "mean_Å": 1.93}}, "charge_e": 2.1, "volume_Å³": 5.8, "moment_μB": 0.0, "cell's_moment_μB": 0.8}, "at_the_start": {"neighbours": {"Mo": {"count": 7, "shortest_Å": 2.88, "mean_Å": 3.05}, "N": {"count": 4, "shortest_Å": 1.9, "mean_Å": 1.96}}, "charge_e": 2.37, "volume_Å³": 4.9, "moment_μB": 0.0, "cell's_moment_μB": 0.3}, "at_the_top": {"neighbours": {"Mo": {"count": 4, "shortest_Å": 2.84, "mean_Å": 2.88}, "N": {"count": 5, "shortest_Å": 1.86, "mean_Å": 2.06}}, "charge_e": 2.46, "volume_Å³": 4.1, "moment_μB": 0.0}, "moving_most_across_the_top": "the guest", "jump_Å": 2.82, "neighbours_left_behind": 10, "other_atoms_that_moved_over_1_Å": [], "band": [[0.0, 0.0], [0.2, 0.42], [0.1, 0.44], [0.0, 0.02], [0.7, 0.65], [1.3, 0.92], [1.9, 0.75], [2.5, 0.39], [2.8, -0.08], [2.8, 0.2], [2.8, 0.11]], "band's_warnings": ["neb_end_point"], "moved_with_spin": false, "rise_in_the_cell's_pressure_from_start_to_top_GPa": -0.05, "estimated_change_at_a_relaxed_volume_eV": {"barrier": 0.0}}, "notes_on_the_results": {"doubts": ["At the start, a host atom lies over 1 Å from its place in the hop of the host's own atom.", "At the end, a host atom lies over 1 Å from its place in the hop of the host's own atom."]}}, {"hop": 4, "cell": 3, "between_sites_of": "Mo", "barrier_eV": {"r²SCAN": 0.73, "PBEsol": 0.61, "RPBE": 0.66}, "end_over_start_eV": {"r²SCAN": -1.27, "PBEsol": -1.43, "RPBE": -1.27}, "substitution_energy_eV": {"r²SCAN": -0.41, "PBEsol": 0.23, "RPBE": -0.01}, "binding_to_the_vacancy_eV": {"r²SCAN": 0.72, "PBEsol": 0.93, "RPBE": 0.81}, "activation_over_the_host's_own_atom_eV": {"r²SCAN": -1.15, "PBEsol": -1.52, "RPBE": -1.22}, "barrier_of_the_host's_own_atom_eV": {"r²SCAN": 1.16, "PBEsol": 1.19, "RPBE": 1.07}, "vacancy's_formation_energy_with_no_guest_eV": {"PBEsol": 1.6, "RPBE": 0.71}, "log10_of_the_hop's_rate_per_s": {"100 °C": {"r²SCAN": 3.0, "PBEsol": 4.7, "RPBE": 4.0, "spread": 1.7}, "400 °C": {"r²SCAN": 7.7, "PBEsol": 8.6, "RPBE": 8.2, "spread": 0.9}}, "host_settled_by_eV": {"r²SCAN": 0.14}, "in_r²SCAN": {"with_no_vacancy": {"distance_from_the_site_Å": 0.3, "neighbours": {"Mo": {"count": 7, "shortest_Å": 2.71, "mean_Å": 3.01}, "N": {"count": 4, "shortest_Å": 1.85, "mean_Å": 1.89}}, "charge_e": 2.5, "volume_Å³": 3.6, "moment_μB": 0.0}, "at_the_start": {"neighbours": {"Mo": {"count": 1, "shortest_Å": 2.74, "mean_Å": 2.74}, "N": {"count": 4, "shortest_Å": 1.82, "mean_Å": 1.87}}, "charge_e": 2.5, "volume_Å³": 3.9, "moment_μB": 0.0, "atoms_near": "N 1.25 -0.66 1.15; N -0.81 -0.87 -1.39; N 0.85 1.64 -0.30; N -1.38 0.36 1.35; Mo 0.10 0.20 2.73; N -2.05 1.99 -1.04; N -1.87 -2.39 0.82; Mo -1.83 0.48 -2.59; Mo -2.63 -1.59 -0.94; Mo -0.01 2.59 -1.89; Mo 0.62 2.99 1.25; N 0.14 0.77 -3.21; Mo -2.63 1.84 0.87; Mo 2.72 0.54 1.97; N 1.56 -2.13 -2.22; Mo 2.97 1.83 -0.68; Mo -0.12 -1.47 -3.27"}, "at_the_top": {"neighbours": {"Mo": {"count": 2, "shortest_Å": 2.72, "mean_Å": 2.81}, "N": {"count": 4, "shortest_Å": 1.81, "mean_Å": 1.96}}, "charge_e": 2.49, "volume_Å³": 4.1, "moment_μB": 0.0}, "moving_most_across_the_top": "the guest", "at_the_end": {"neighbours": {"Mo": {"count": 4, "shortest_Å": 2.88, "mean_Å": 3.1}, "N": {"count": 4, "shortest_Å": 1.86, "mean_Å": 1.9}}, "charge_e": 2.52, "volume_Å³": 3.8, "moment_μB": 0.0, "cell's_moment_μB": 0.2}, "jump_Å": 2.02, "neighbours_left_behind": 3, "other_atoms_that_moved_over_1_Å": ["Mo 1.2"], "band": [[0.0, 0.0], [0.6, 0.68], [1.1, 0.36], [1.3, 0.12], [1.8, -0.36], [2.0, -0.5], [2.0, -0.66], [1.9, -1.16], [1.9, -1.44], [1.9, -1.44], [2.0, -1.46]], "band's_warnings": ["neb_end_point"], "moved_with_spin": false, "rise_in_the_cell's_pressure_from_start_to_top_GPa": -0.22, "estimated_change_at_a_relaxed_volume_eV": {"barrier": -0.01}}, "notes_on_the_results": {"doubts": ["At the end, a host atom lies over 1 Å from its place in the hop of the host's own atom."]}}], "run_times": ["r²SCAN relaxations and elastic bands in our DFT code, for a hop into a vacancy, 4 runs (111 atoms): 52 to 77 s each on one H100.", "searches for lower electronic states, and single points in r²SCAN, PBEsol and RPBE, in our DFT code, 16 runs (111 to 112 atoms): 28 to 120 s each on one H200.", "a search for paths on the learned potential PET-MAD-S 1.6, 4 runs (111 atoms): 768 to 899 s each on 4 vCPUs (AMD EPYC).", "r²SCAN relaxations and elastic bands in our DFT code, for a hop into a vacancy, 4 runs (111 atoms): 49 to 64 s each on one H200.", "r²SCAN relaxations in our DFT code, of a guest on the host's site, 4 runs (112 atoms): 177 to 555 s each on 8 vCPUs (AMD EPYC).", "r²SCAN relaxation of an element's crystal in our DFT code, 2 runs (1 atoms): 6 to 9 s each on 8 vCPUs (AMD EPYC).", "PBEsol relaxation of an element's crystal in our DFT code, 2 runs (1 atoms): 5 to 7 s each on 8 vCPUs (AMD EPYC).", "RPBE relaxation of an element's crystal in our DFT code, 2 runs (1 atoms): 6 s each on 8 vCPUs (AMD EPYC).", "searches for lower electronic states, and single points in r²SCAN, PBEsol and RPBE, in our DFT code (112 atoms): 51 s on one H100."]}